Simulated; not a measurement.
{"formula": "CsCoCl3·2H2O", "space_group": "Pcca", "property": "orbital make-up of the electronic states", "method": {"name": "r²SCAN+U (U = 2.3 eV on Co), with Löwdin's projections of the states", "program": "our DFT code", "known_error": "In our tests on eleven compounds of Cr to Ni, VASP's U, which acts on other orbitals than our DFT code's, gave the d states 1 to 9 points more of the valence edge, in one made the lowest empty state another band's, and moved the d states' centre up by up to 0.4 eV and the anion's p down by up to 0.6 in the five where those were compared, while another choice of orbitals often changes a share by 10 to 60% of itself."}, "notes": ["Our DFT code projects the states on free atoms' orbitals, made orthogonal by Löwdin's method, and our own script averages over energy, so counts and shares are approximate.", "A shell's centre is the mean energy of the middle 80% of its filled states, over all its element's atoms, and its marks are the means around their 10% and 90% points. Its count includes its share of the bonds, so a formally empty shell has one too.", "What a shell has below the lowest energy that is counted, as in the 2s bands of N, O and F, is left out, so its count can be short.", "Energies are from the valence-band top, and states are counted down to −12 eV, or −17 for Cs 5p. A shell may have gaps between its marks, so its centre is a mean and needn't be a level. Weight in a distant band can pull a mark far out, and the centre too.", "The U lowers the filled states of the shell that it acts on and raises the empty ones, so these figures depend on its size.", "The shares of the highest filled and the lowest empty state are means over any states that are degenerate with them. Those within 0.3 eV can differ, since a flatter band nearby can outweigh that state.", "The rest of the states lies in shells that aren't named, such as most elements' outer s, or in no orbital, as between the atoms. Most metals' empty p shells aren't projected on, so their neighbours' counts and shares take in part of that weight.", "The empty d shell of Cs isn't projected on, so the other atoms' shares take in part of that weight.", "These states are calculated without spin–orbit coupling, which would split Cs 5p.", "The remaining notes are on the crystal's structure and ground state.", "In our tests on five chlorides and bromides, the gap in r²SCAN with a U was up to 1.5 eV too narrow.", "r²SCAN+U can choose the wrong magnetic order, or give one to a crystal that really has none."], "caution": "The crystal's structure or ground state is in some doubt; see the notes after the results.", "structure": {"cell": {"a": 8.841, "b": 7.208, "c": 11.461}, "sites": [["Cs", "4d", 0.25, 0, 0.1476], ["Co", "4c", 0, 0.4779, 0.25], ["O", "8f", 0.0653, 0.3097, 0.8652], ["H", "8f", 0.0201, 0.3162, 0.9429], ["H", "8f", 0.1748, 0.3025, 0.8777], ["Cl", "4e", 0.25, 0.5, 0.1521], ["Cl", "8f", 0.0868, 0.241, 0.389]], "relaxed_in": "r²SCAN+U (U = 2.3 eV on Co)", "starting_structure": "a calculated one from the Materials Cloud three-dimensional crystals database, as copied in the data set Massive Atomic Diversity"}, "values": {"filled_shells": {"Cs 5p": {"electrons_per_atom": 6.0, "centre_eV": -6.35, "lower_mark_eV": -6.4, "upper_mark_eV": -6.1}, "Co 3d": {"electrons_per_atom": 7.2, "centre_eV": -2.42, "lower_mark_eV": -4.7, "upper_mark_eV": -0.2}, "O 2p": {"electrons_per_atom": 5.0, "centre_eV": -4.64, "lower_mark_eV": -7.9, "upper_mark_eV": -1.6}, "H 1s": {"electrons_per_atom": 0.4, "centre_eV": -7.27, "lower_mark_eV": -7.9, "upper_mark_eV": -3.4}, "Cl 3p": {"electrons_per_atom": 5.7, "centre_eV": -1.43, "lower_mark_eV": -3.1, "upper_mark_eV": -0.4}}, "shares_within_0.3_eV_of_the_valence_band_top_percent": {"Cl 3p": 50, "Co 3d": 44, "O 2p": 5, "the rest": 1}, "shares_within_0.3_eV_of_the_conduction_band_bottom_percent": {"Co 3d": 95, "Cl 3p": 2, "O 2p": 1, "the rest": 2}, "shares_of_the_highest_filled_state_percent": {"Cl 3p": 58, "Co 3d": 37, "O 2p": 4, "the rest": 1}, "shares_of_the_lowest_empty_state_percent": {"Co 3d": 95, "Cl 3p": 2, "O 2p": 1, "the rest": 2}}, "ground_state": {"method": "r²SCAN+U", "program": "our DFT code", "energy_above_hull_meV_per_atom": 0, "magnetic_order": "antiferromagnetic"}, "notes_on_the_results": {"notes": ["The highest energy at which Cs 5p holds most of the states is −6.19 eV, and the next band begins 0.40 eV above that.", "The remaining notes are on the crystal's structure and ground state.", "The electrons with a U may settle in several states, and this is the lowest that a search found in this cell."]}, "run_times": {"this_property": ["Our DFT code, r²SCAN+U single point with density of states (44 atoms, 36 k-points, 280-point k-mesh for the density of states, spin-polarised): 6.3 min on 16 vCPUs (AMD EPYC)."]}}